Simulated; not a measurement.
{"material": "amorphous SiO₂/largely crystalline HfO₂ with an oxide layer of 50% Ce and 50% Mg", "family": "dipole layers between amorphous silica and largely crystalline hafnia", "design": {"dopant": "Ce", "codopant": "Mg", "share": 50}, "added_cations_1e14_per_cm2": {"Ce": 3.63, "Mg": 3.63}, "method": "Learned potentials made this structure. NEP89 quenched the two films, and PET-MAD relaxed them, and then, with every mass set to 25 u, melted the middle of the stack at 5000 K, held it at 3200 K for 4.5 ps, cooled it to 1400 K in 9 ps and then to 100 K, and relaxed it. r²SCAN at 500 eV (PAW, Γ point, dipole correction) then relaxed it for up to 12 steps, towards 0.12 eV/Å. Atoms tagged 0 stayed where the potentials put them, and those tagged 2 moved as one body. The undoped stacks' and crystalline oxides' values were calculated beforehand in the DFT code, with the same PAW files. A threshold shift is the vacuum step of a blank, which is the same stack with a layer of HfO₂, less this stack's.", "check_against_measurements": "This method missed its check: for six elements, differences between mean shifts were 0.32 V off, where 0.25 was allowed and predicting no change gives 0.44. That supports a large change's direction, and not its size. The other quantities are unchecked. No measured shift was compared for Ce.", "limits": "There is no silicon channel, gate metal or fixed charge, and the layer was put at the interface by hand. The potentials have no explicit long-range electrostatics. PET-MAD's energies favour large dipoles more than r²SCAN's do, so it probably exaggerates differences between layers. The slab's free faces can set its gap. The melt's height is fixed by an assumed volume for each oxide, which the added thickness mostly repeats.", "note": "This is one small glass. Its step scatters from glass to glass by 0.6 to 1.2 V, depending on the layer, so only the mean of many is a prediction. A state's shares are as the DFT code divides it among the atoms, and another division would give other shares.", "zero_of_the_shifts": "The blank only adds HfO₂ to HfO₂, which should shift nothing, yet its vacuum step lies 0.26 ± 0.05 V from that of the stack with no layer, for an unknown cause. So the zero of these shifts is unsure by about that much, and those from the blank were mostly more negative than the measured ones.", "threshold_shift_of_all_cells_V": {"mean": -0.422, "standard_error": 0.064, "cells": 125, "mean_from_the_stack_with_no_layer": -0.147}, "r2SCAN": {"vacuum_step_hafnia_less_silica_eV": -1.51, "slab_gap_eV": 0.825, "highest_filled_state_shares": {"O": 0.94, "Si": 0.04, "Hf": 0.0, "Ce": 0.01, "Mg": 0.01}, "lowest_empty_state_shares": {"O": 0.03, "Si": 0.0, "Hf": 0.0, "Ce": 0.97, "Mg": 0.0}, "threshold_shift_V": -0.434, "largest_force_left_eV_per_angstrom": 0.41, "dopants": {"Ce": {"effective_coordination_number": 4.57, "oxygen_bond_angstrom": 2.231, "share_of_its_oxygens_on_Si": 0.5, "share_of_its_oxygens_on_Hf": 0.5}, "Mg": {"effective_coordination_number": 4.61, "oxygen_bond_angstrom": 2.041, "share_of_its_oxygens_on_Si": 0.7, "share_of_its_oxygens_on_Hf": 0.4}}, "Si_O_Si_bridges": 40, "oxygens_on_one_Si": 16, "O_O_bonds": 0}, "structure_from_the_learned_potentials": {"cell_angstrom": [10.5, 10.5, 29.0], "elements": "O O O O O Si Si O Si Si Si Si O O O O O O Si O O O Si O Si Si O Si Si O O O O O O Si O O O O Si O O O O Si Si Si O O O Si Si Si O O O O O O O Si O O O Si O O Si Si O O Hf Hf O Hf Hf O Hf O O O O O Hf O O O O Hf O O Hf Hf Hf Hf Hf O Hf O O Hf Hf O O O O O O O O Hf O O Hf O Hf O O O O O Hf O O Hf O O O O O Hf O O O O Hf O Hf O O O Hf O Ce O O O Mg O O O O Ce Mg Mg O O O O Ce O Ce Mg", "tags": "11100010101011010011110001001100010111001110101101010011110111000111000021212112221112111112212111112221211122222222222121111112212221112112122211111111111111111111", "positions_angstrom": [[6.918, 0.623, 9.443], [1.156, 7.864, 9.854], [8.828, 7.635, 14.845], [3.056, 2.138, 5.458], [9.836, 2.84, 7.751], [6.588, 8.017, 8.707], [8.297, 7.918, 13.376], [6.633, 6.939, 7.503], [2.751, 8.249, 9.581], [5.746, 5.693, 7.015], [6.325, 3.543, 11.354], [9.728, 3.36, 6.196], [8.692, 10.199, 10.868], [0.448, 0.999, 17.96], [7.892, 8.933, 8.553], [2.08, 2.252, 11.856], [4.562, 0.267, 6.625], [6.863, 2.815, 7.691], [7.821, 6.274, 10.961], [9.964, 2.449, 12.288], [7.359, 1.416, 17.666], [6.771, 7.272, 10.148], [1.737, 2.535, 6.292], [1.404, 1.349, 7.368], [3.181, 6.99, 6.871], [0.472, 6.4, 10.138], [0.522, 5.616, 8.7], [4.098, 9.515, 7.492], [9.778, 9.937, 12.106], [5.338, 3.937, 15.015], [2.936, 9.624, 8.643], [5.341, 8.984, 8.381], [10.031, 4.957, 6.321], [0.646, 0.078, 11.595], [1.696, 6.51, 6.47], [0.603, 1.766, 11.428], [3.514, 8.485, 10.959], [1.316, 5.77, 11.413], [3.284, 7.019, 8.505], [5.412, 4.876, 8.377], [6.069, 9.781, 14.513], [0.481, 1.892, 9.82], [7.31, 4.735, 10.861], [1.871, 3.975, 7.06], [4.297, 0.926, 11.914], [6.883, 3.196, 6.096], [1.804, 5.899, 13.005], [3.056, 1.444, 12.868], [3.531, 8.483, 6.369], [3.568, 2.545, 13.95], [0.426, 2.668, 5.336], [4.331, 3.983, 13.743], [5.512, 3.273, 8.491], [0.095, 1.511, 8.323], [9.354, 6.43, 10.447], [7.706, 6.674, 12.527], [0.456, 1.517, 15.262], [9.853, 5.583, 16.417], [6.562, 4.777, 5.966], [4.639, 9.116, 14.052], [9.419, 0.162, 13.56], [8.303, 10.33, 9.225], [9.449, 0.382, 8.225], [4.343, 6.039, 6.291], [8.344, 2.953, 5.488], [10.23, 0.025, 15.085], [5.529, 2.922, 10.057], [5.234, 4.08, 12.395], [0.892, 5.282, 7.161], [4.426, 1.811, 6.249], [4.299, 2.592, 7.672], [5.72, 2.302, 5.401], [7.349, 1.774, 23.234], [0.596, 2.49, 19.388], [2.096, 0.63, 23.654], [0.245, 8.218, 19.502], [3.848, 1.78, 23.234], [5.537, 9.53, 19.97], [9.109, 0.184, 18.152], [2.093, 5.884, 23.662], [0.346, 3.033, 21.655], [9.096, 8.323, 23.603], [6.243, 9.201, 16.006], [9.143, 6.97, 19.97], [3.946, 3.026, 19.553], [5.601, 0.63, 23.657], [2.102, 6.534, 16.199], [3.516, 6.678, 18.384], [1.972, 3.542, 16.284], [7.322, 2.84, 19.385], [5.684, 4.251, 19.987], [0.344, 5.559, 21.847], [3.844, 7.034, 23.231], [6.462, 2.562, 15.954], [9.097, 9.691, 22.125], [5.611, 5.581, 18.164], [7.431, 7.985, 19.585], [5.526, 1.67, 19.46], [9.378, 5.575, 18.454], [0.78, 6.386, 18.769], [9.094, 5.882, 23.664], [0.345, 1.776, 23.234], [5.598, 9.695, 22.129], [2.574, 1.81, 18.756], [5.596, 5.886, 23.661], [2.079, 9.101, 19.948], [0.741, 9.313, 15.257], [8.751, 4.311, 19.889], [7.349, 0.308, 21.836], [5.596, 3.072, 23.609], [9.097, 3.068, 23.617], [2.095, 9.697, 22.125], [2.093, 8.325, 23.597], [0.345, 8.285, 21.644], [7.347, 7.031, 23.234], [0.345, 0.312, 21.839], [9.096, 4.441, 22.142], [7.356, 3.031, 21.655], [5.592, 8.326, 23.603], [4.039, 9.354, 17.762], [3.847, 8.286, 21.645], [0.216, 3.899, 18.085], [2.125, 5.212, 17.726], [9.864, 8.686, 17.803], [7.574, 6.577, 17.984], [5.681, 0.117, 18.076], [5.658, 6.996, 19.65], [7.351, 8.28, 21.647], [3.845, 5.558, 21.848], [4.786, 1.431, 16.71], [3.85, 0.312, 21.841], [5.596, 4.446, 22.139], [2.098, 3.071, 23.609], [7.353, 9.402, 18.177], [6.825, 3.901, 17.626], [9.115, 1.779, 19.551], [0.344, 7.033, 23.231], [0.566, 5.351, 13.933], [3.92, 8.279, 19.515], [9.095, 0.625, 23.655], [9.161, 9.577, 20.043], [7.348, 5.558, 21.848], [2.093, 4.444, 22.138], [3.848, 3.034, 21.652], [6.097, 0.253, 11.363], [7.128, 9.115, 13.354], [8.956, 10.429, 16.089], [7.068, 2.242, 11.97], [8.414, 1.944, 13.358], [2.125, 4.056, 19.976], [2.491, 0.218, 13.679], [3.98, 4.242, 17.953], [9.607, 8.383, 12.466], [3.87, 7.807, 15.966], [8.117, 8.444, 16.495], [2.999, 8.992, 12.801], [3.18, 5.1, 13.466], [5.254, 6.46, 16.362], [8.262, 2.96, 15.047], [2.022, 7.43, 13.5], [2.429, 1.498, 16.452], [6.396, 0.889, 14.418], [10.313, 3.861, 15.366], [0.454, 7.317, 15.099]]}, "structure_after_r2SCAN": {"cell_angstrom": [10.5, 10.5, 29.0], "elements": "O O O O O Si Si O Si Si Si Si O O O O O O Si O O O Si O Si Si O Si Si O O O O O O Si O O O O Si O O O O Si Si Si O O O Si Si Si O O O O O O O Si O O O Si O O Si Si O O Hf Hf O Hf Hf O Hf O O O O O Hf O O O O Hf O O Hf Hf Hf Hf Hf O Hf O O Hf Hf O O O O O O O O Hf O O Hf O Hf O O O O O Hf O O Hf O O O O O Hf O O O O Hf O Hf O O O Hf O Ce O O O Mg O O O O Ce Mg Mg O O O O Ce O Ce Mg", "tags": "11100010101011010011110001001100010111001110101101010011110111000111000021212112221112111112212111112221211122222222222121111112212221112112122211111111111111111111", "positions_angstrom": [[6.897, 0.676, 9.365], [1.087, 7.967, 9.712], [8.655, 7.576, 14.678], [3.056, 2.138, 5.458], [9.836, 2.84, 7.751], [6.588, 8.017, 8.707], [8.232, 7.701, 13.164], [6.633, 6.939, 7.503], [2.716, 8.232, 9.517], [5.746, 5.693, 7.015], [6.344, 3.741, 11.203], [9.728, 3.36, 6.196], [8.665, 10.251, 10.804], [0.209, 0.874, 17.695], [7.892, 8.933, 8.553], [1.884, 2.349, 12.013], [4.562, 0.267, 6.625], [6.863, 2.815, 7.691], [7.849, 6.225, 10.77], [9.806, 2.39, 12.325], [7.155, 1.46, 17.349], [6.744, 7.27, 10.141], [1.737, 2.535, 6.292], [1.404, 1.349, 7.368], [3.181, 6.99, 6.871], [0.44, 6.504, 10.038], [0.522, 5.616, 8.7], [4.098, 9.515, 7.492], [9.7, 9.84, 12.009], [5.294, 4.249, 14.805], [2.936, 9.624, 8.643], [5.341, 8.984, 8.381], [10.031, 4.957, 6.321], [0.628, 0.041, 11.709], [1.696, 6.51, 6.47], [0.486, 1.741, 11.478], [3.472, 8.367, 10.885], [1.29, 5.913, 11.303], [3.284, 7.019, 8.505], [5.412, 4.876, 8.377], [5.915, 9.551, 14.025], [0.442, 1.825, 9.86], [7.405, 4.696, 10.456], [1.871, 3.975, 7.06], [3.811, 0.613, 11.663], [6.883, 3.196, 6.096], [1.758, 6.062, 12.878], [3.065, 1.558, 12.786], [3.531, 8.483, 6.369], [4.055, 2.69, 13.34], [0.426, 2.668, 5.336], [4.43, 4.271, 13.446], [5.512, 3.273, 8.491], [0.095, 1.511, 8.323], [9.326, 6.555, 10.242], [7.84, 6.338, 12.39], [0.211, 1.443, 15.033], [9.56, 5.454, 16.027], [6.562, 4.777, 5.966], [4.437, 8.976, 13.708], [9.206, 0.012, 13.418], [8.279, 10.346, 9.186], [9.449, 0.382, 8.225], [4.343, 6.039, 6.291], [8.344, 2.953, 5.488], [10.035, -0.06, 14.905], [5.43, 2.928, 10.069], [5.388, 4.602, 12.162], [0.892, 5.282, 7.161], [4.426, 1.811, 6.249], [4.299, 2.592, 7.672], [5.72, 2.302, 5.401], [7.063, 1.735, 22.818], [0.318, 2.447, 19.029], [1.81, 0.592, 23.237], [-0.029, 8.1, 19.104], [3.562, 1.742, 22.818], [5.236, 9.539, 19.528], [8.844, 0.161, 17.863], [1.807, 5.845, 23.245], [0.059, 2.995, 21.239], [8.81, 8.285, 23.187], [6.11, 9.428, 15.602], [8.831, 6.894, 19.568], [3.726, 3.01, 19.157], [5.314, 0.591, 23.241], [1.771, 6.494, 15.964], [3.176, 6.572, 18.19], [1.72, 3.482, 15.868], [7.072, 2.803, 19.078], [5.397, 4.235, 19.6], [0.057, 5.52, 21.431], [3.557, 6.995, 22.815], [6.272, 2.819, 15.834], [8.81, 9.653, 21.709], [5.268, 5.672, 17.768], [7.159, 7.96, 19.193], [5.249, 1.663, 19.0], [9.031, 5.504, 18.046], [0.438, 6.265, 18.385], [8.807, 5.843, 23.248], [0.059, 1.738, 22.818], [5.311, 9.656, 21.712], [2.343, 1.792, 18.337], [5.309, 5.847, 23.245], [1.779, 9.059, 19.524], [0.618, 9.274, 15.057], [8.503, 4.257, 19.522], [7.062, 0.27, 21.42], [5.309, 3.034, 23.192], [8.811, 3.03, 23.201], [1.809, 9.659, 21.709], [1.806, 8.286, 23.181], [0.059, 8.246, 21.228], [7.06, 6.992, 22.817], [0.059, 0.273, 21.423], [8.809, 4.402, 21.726], [7.069, 2.993, 21.239], [5.306, 8.288, 23.187], [3.718, 9.416, 17.296], [3.56, 8.247, 21.229], [-0.071, 3.792, 17.683], [1.851, 5.094, 17.442], [9.603, 8.514, 17.383], [7.271, 6.616, 17.554], [5.439, 0.092, 17.587], [5.37, 7.019, 19.256], [7.064, 8.242, 21.231], [3.559, 5.52, 21.432], [4.672, 1.502, 16.228], [3.563, 0.273, 21.425], [5.31, 4.408, 21.723], [1.812, 3.033, 23.193], [7.095, 9.407, 17.816], [6.673, 4.019, 17.364], [8.858, 1.732, 19.251], [0.058, 6.994, 22.815], [0.478, 5.511, 13.732], [3.618, 8.3, 19.087], [8.808, 0.587, 23.239], [8.897, 9.49, 19.63], [7.062, 5.519, 21.431], [1.807, 4.406, 21.722], [3.562, 2.995, 21.236], [5.868, 0.56, 11.202], [6.946, 8.699, 13.038], [8.733, 10.37, 15.839], [6.97, 2.422, 11.873], [8.164, 1.746, 13.238], [1.857, 4.027, 19.526], [2.628, 0.545, 13.965], [3.767, 4.198, 17.525], [9.538, 8.274, 12.297], [3.343, 7.864, 15.44], [7.803, 8.418, 16.207], [2.89, 9.222, 12.492], [3.115, 5.203, 13.295], [4.849, 6.698, 16.081], [8.006, 2.852, 14.828], [2.104, 7.575, 13.355], [2.202, 1.36, 16.151], [6.236, 0.551, 13.402], [10.176, 3.797, 14.903], [0.021, 7.224, 15.249]]}, "run_times": ["melt and quench of 2 cells with the learned potential PET-MAD, 64 runs (164 atoms): 2,116 to 5,305 s each on 4 vCPUs (AMD EPYC, Intel Xeon).", "r²SCAN relaxation, 128 runs (164 atoms): 418 to 20,547 s each on 16 vCPUs (AMD EPYC, Intel Xeon).", "HSE06 single point, 4 runs (164 atoms): 503 to 865 s each on 16 vCPUs (AMD EPYC, Intel Xeon)."]}